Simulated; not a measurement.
{"material": "amorphous Ge₃₅Se₃₆Te₂₉", "nominal_atomic_percent": {"Ge": 35.0, "Se": 36.0, "Te": 29.0}, "how_its_cells_were_made": "A learned potential (a NEP) cooled 6 melts of about 100 atoms (starting temperature 1200 K) at 0.7 K/ps, under 0.3 GPa, and another, PET-MAD, annealed them. VASP, in r²SCAN+rVV10 without spin, then relaxed each glass's atoms and volume at 0 K. The melts were cooled under a load, which was chosen to bring six trial glasses near their measured densities. So fast a quench leaves more disorder than a real glass has, and the composition may really crystallise or unmix.", "cell": "Number 4 of 6. One cell's values scatter about the glass's.", "atoms_in_the_cell": {"Ge": 35, "Se": 36, "Te": 29}, "structure": {"method": "A learned potential's quench, last relaxed in r²SCAN+rVV10 by our DFT code.", "cubic_cell_side_angstrom": 14.67, "positions_angstrom": {"Ge": [[1.29, 12.77, 14.07], [5.33, 9.34, 9.18], [3.29, 3.06, 3.44], [12.71, 6.43, 1.8], [13.54, 4.44, 13.1], [10.85, 11.65, 2.42], [9.11, 12.19, 9.87], [1.12, 3.18, 6.22], [7.73, 0.34, 12.08], [10.48, 0.62, 2.91], [7.74, 0.24, 5.2], [1.63, 10.37, 5.9], [14.28, 9.01, 9.11], [1.09, 6.95, 14.56], [13.0, 8.86, 1.36], [11.2, 7.7, 7.73], [10.92, 9.53, 9.41], [5.48, 6.87, 10.0], [11.81, 1.72, 10.89], [8.48, 1.09, 8.76], [14.12, 10.01, 3.16], [7.94, 9.36, 2.79], [6.48, 13.52, 14.51], [0.45, 1.32, 12.03], [12.36, 0.68, 14.58], [5.62, 11.52, 10.62], [10.09, 6.85, 4.33], [2.18, 10.92, 11.05], [3.99, 4.47, 8.59], [9.67, 3.14, 5.39], [4.71, 11.5, 2.84], [5.9, 9.95, 5.85], [2.78, 1.46, 6.84], [1.06, 11.66, 2.39], [4.74, 5.02, 0.38]], "Se": [[5.82, 12.14, 5.09], [5.32, 13.72, 1.86], [11.98, 5.49, 3.87], [3.63, 5.48, 10.7], [0.21, 11.71, 12.2], [4.18, 2.09, 8.63], [14.34, 2.4, 14.1], [10.87, 1.1, 8.75], [5.63, 13.85, 12.23], [10.65, 8.73, 5.66], [12.76, 9.35, 10.88], [6.23, 8.36, 4.12], [0.85, 5.64, 12.62], [13.53, 7.11, 7.88], [8.83, 11.33, 3.69], [7.49, 2.19, 10.61], [7.3, 9.51, 7.68], [2.67, 11.24, 0.66], [7.68, 2.29, 6.84], [0.95, 2.95, 3.88], [7.81, 11.53, 14.15], [1.02, 2.93, 10.51], [11.02, 11.75, 8.5], [12.23, 1.93, 2.08], [14.49, 8.92, 14.18], [1.7, 8.69, 10.2], [9.5, 7.67, 2.18], [7.73, 0.88, 14.39], [1.42, 14.37, 7.66], [2.12, 12.32, 4.5], [6.1, 5.43, 8.14], [14.5, 13.36, 1.21], [10.22, 13.61, 1.22], [13.37, 14.61, 11.16], [11.31, 10.31, 0.51], [9.63, 13.6, 11.74]], "Te": [[4.26, 5.36, 4.22], [3.43, 12.46, 9.39], [4.2, 0.93, 4.69], [4.18, 10.33, 12.54], [10.54, 2.19, 13.06], [13.4, 2.66, 7.05], [6.31, 5.29, 2.39], [10.56, 5.57, 10.97], [8.23, 5.46, 5.36], [13.02, 4.13, 10.49], [13.97, 0.08, 6.25], [2.52, 0.08, 12.95], [3.71, 8.94, 6.93], [9.8, 5.59, 8.31], [0.47, 5.63, 2.0], [8.77, 9.78, 10.87], [14.5, 11.19, 7.65], [6.54, 4.42, 13.22], [3.65, 7.36, 14.56], [3.41, 2.83, 0.85], [12.57, 11.69, 4.39], [8.32, 2.08, 3.16], [7.39, 13.39, 8.31], [6.38, 9.89, 0.77], [11.49, 5.32, 14.45], [7.04, 6.88, 12.15], [0.9, 8.34, 4.46], [10.48, 14.31, 5.29], [2.1, 5.41, 7.02]]}}, "density": {"method": "The volume that VASP's r²SCAN+rVV10 gave after the learned potential's quench.", "known_error": "It was about 4% under the measured density in 32 chalcogenide glasses and films.", "g_per_cm3": 4.78}, "thermal_conductivity": {"method": "Calculated by the harmonic theory of Allen and Feldman, in r²SCAN+rVV10 without spin, by our plane-wave PAW DFT code. That relaxed the cell's atoms again at its volume, to 0.003 eV/Å, and found its force constants by perturbation theory, at 300 eV and Γ. They were interpolated to 4×4×4 wavevectors, with the long-ranged forces of the Born charges. A mode's diffusivity sums its couplings to the others by the heat flux, and we gave that sum's delta function a Gaussian's standard deviation of 0.36 meV, which is four spacings of the lower half of the modes. The modes have Bose–Einstein statistics, and the structure is frozen at every temperature. Anharmonicity, the long free paths of sound waves, any electrons' heat and a film's interfaces are left out.", "known_error": "It usually reads low, and it failed its check on changes. For about 35 chalcogenide glasses and films at room temperature, it gave a median of about 0.75 of the measured value, and 0.6 to 1.15 for eight in ten. Most bulk selenides read about 0.7, as did Ge₂Sb₂Te₅, the best-measured film, while one laboratory's films and two Te-rich glasses mostly read high. It followed the changes among bulk Ge–Ga–Se glasses, but among like tellurides it did worse than assuming none. Other temperatures are unchecked, and many such glasses soften or crystallise below 600 K.", "at_300_k_w_per_m_k": 0.142, "along_x_y_and_z_at_300_k_w_per_m_k": [0.13, 0.133, 0.165], "by_temperature_w_per_m_k": {"100 K": 0.13, "150 K": 0.137, "200 K": 0.14, "250 K": 0.141, "300 K": 0.142, "400 K": 0.143, "500 K": 0.144, "600 K": 0.144}}, "dielectric_response": {"method": "Perturbation theory in r²SCAN+rVV10 by our DFT code, on one shifted k-point, with the ions' part from the harmonic modes at Γ. One soft mode can dominate that part in a cell.", "known_error": "These weren't checked against measurements, and defect levels in a quenched cell's gap can inflate them. In 99 chalcogenide cells the electronic constant was a median 6% above that of a method in VASP, and the static one 9%.", "electronic_dielectric_constant": 9.78, "static_dielectric_constant": 14.4, "mean_born_charges_e": {"Ge": 2.19, "Se": -1.48, "Te": -0.8}}, "run_times": ["r²SCAN+rVV10 relaxation, perturbation theory with a field and Allen–Feldman sums in our DFT code (100 atoms): 1,160 s on 16 vCPUs (AMD EPYC)."]}